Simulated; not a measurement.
{"formula": "KTl3(CO3)4", "space_group": "R32", "property": "optical response and colour of a metal", "method": {"name": "r²SCAN", "program": "dft", "known_error": "In our tests on 21 metals, its reflectance near 633 nm missed the measured one by 4 percentage points in the median, but by 19 to 28 in copper, TiN and AuAl₂, and in an earlier test by 38 in VN."}, "notes": ["The spectrum is that of independent particles, without local fields or spin–orbit coupling. The free electrons' damping isn't calculated, but taken as 0.1 eV. The transitions between bands are smeared by 0.1 eV, and their lifetimes, which would smooth peaks and dips, are left out.", "A reflectance is a flat surface's at normal incidence, and the colour is that of its mirror reflection in daylight. They and ε are means over polarisations. The film is free-standing and has that mean ε, and the sunlight is AM1.5G. The sphere is far smaller than the wavelength, and a value for a range is a mean over photon energy. The dip is the lowest clear local minimum from 390 to 750 nm, and its place is only rough.", "The lowest plasmon is taken as the first energy at which ε₁ rises through zero with an ε₂ under 2, or under 5 if that zero is sharp. The strongest peak of energy loss can lie far higher."], "values": {"unscreened_plasma_energy_of_free_electrons_eV": 1.78, "least_unscreened_plasma_energy_over_polarisations_eV": 1.59, "polarisation_of_plasmon_and_onset": "along c", "lowest_plasmon_eV": 1.29, "interband_onset_eV": null, "width_of_clear_window_above_plasmon_eV": 0.83, "reflectance_percent": {"450 nm": 9, "550 nm": 13, "633 nm": 12, "650 nm": 12}, "permittivity_at_633_nm": {"ε1": 3.7, "ε2": 1.6}, "dip_in_reflectance": {"wavelength_nm": 460, "reflectance_percent": 9}, "interband_ε2": {"0.5 eV": 3.1, "0.75 eV": 3.6, "1 eV": 4.4, "1.25 eV": 0.77, "1.5 eV": 0.07, "2 eV": 1.6, "3 eV": 1.5, "5 eV": 0.98}, "colour_CIELAB": {"L*": 43, "a*": -7, "b*": 7, "C*": 10}, "sunlight_absorbed_by_an_opaque_piece_percent": 80, "daylight_through_a_10_nm_film_percent": 80, "width_of_hyperbolic_range_eV": 0.0, "absorption_of_a_small_sphere_in_water_um2_per_um3": {"400 to 700 nm": 8.9, "700 to 1350 nm": 10}, "mean_interband_ε2_from_800_to_2500_nm": 2.5}, "structure": {"cell": {"a": 10.382, "c": 8.948}, "sites": [["K", "3a", 0, 0, 0], ["Tl", "9d", 0.5149, 0, 0], ["C", "3b", 0, 0, 0.5], ["C", "9e", 0.4853, 0, 0.5], ["O", "9e", 0.6118, 0, 0.5], ["O", "9e", 0.8759, 0, 0.5], ["O", "18f", 0.0338, 0.2101, 0.8081]], "relaxed_in": "r²SCAN", "starting_structure": "a calculated one from the Alexandria database"}, "ground_state": {"method": "r²SCAN", "program": "dft", "energy_above_hull_meV_per_atom": 88, "magnetic_order": "none"}, "notes_on_the_results": {"notes": ["The free electrons' plasma energy is 1.78 eV (1.6 across c and 2.1 along c). The plasmon is given for light polarised along c, where the crystal conducts best. With the transitions between bands, the lowest plasmon lies at 1.29 eV, where that polarisation's ε₁ rises through zero and ε₂, with the free electrons' part, is 0.24. By axis, the lowest plasmons are: 1.23 eV (a zero at 0.59 eV is too damped) across c and 1.29 eV along c.", "Up to 8 eV, the mean ε₂ of the transitions between bands has local peaks of 5.6 at 0.9 eV, 2.7 at 2.5 eV and 2.9 at 4.6 eV. For light polarised along c, the ε₂ of the transitions between bands is already over 1 at 0.3 eV, the lowest energy that is looked at, so no onset is given. But it falls under 1 higher up. Counting only energies below 5 eV, it stays there longest from 0.66 eV, and that stretch ends at 2.12 eV. It stays under 1 from the plasmon up to 2.12 eV, which is a clear window of 0.83 eV.", "At 633 nm, depending on the polarisation, it reflects 15% across c and 6% along c, a contrast of 9 points.", "Between 0.5 and 5 eV, a small sphere of it in water absorbs with its most prominent peak at 4.80 eV, where its cross-section for each volume is 50 μm² per μm³ and ε is 0.08 + 3.0i for the polarisation that absorbs most. The sphere's plasmon needs ε₁ near −3.5 and a small ε₂.", "From 0.59 eV to 0.94 eV, ε₁ is negative for one polarisation and positive for another, and that is the widest of several such stretches. But to count as hyperbolic it has to be larger in size than ε₂ in both, and no such range is 0.05 eV wide. Within that stretch it comes nearest at 0.72 eV, where ε is 3.5 + 4.9i across c and −7.6 + 1.9i along c.", "The remaining notes are on the crystal's structure and ground state.", "The ground state's Fermi level lies about 1.1 eV above a gap of about 0.5 eV, with 2 electrons between them for every 20 atoms."]}, "run_times": {"this_property": ["r²SCAN single point with independent-particle optics (20 atoms, 250 k-points, 155 bands, k·p interpolation between the k-points): 81 s on 16 vCPUs (Intel Xeon)."]}}